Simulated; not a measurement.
{"formula": "Y2Ga3Al3", "space_group": "Pmmm", "property": "electric field gradients and quadrupole couplings", "method": {"name": "r²SCAN", "program": "dft", "known_error": "In our tests on 74 crystals, 83 quadrupole couplings of various elements lay typically 10% from the measured ones, and within 25% four times in five, though small ones can be far off."}, "notes": ["The gradients are for atoms at rest. Vzz is the tensor's principal value of largest size. A coupling is the size of eQVzz/h, for the isotope's tabulated quadrupole moment Q (Stone, IAEA, INDC(NDS)-0833, 2021). A site's number counts its element's sites in the structure's order."], "caution": "Some of these results are doubtful; see the notes after them.", "structure": {"cell": {"a": 4.248, "b": 4.268, "c": 8.4}, "sites": [["Y", "2q", 0, 0, 0.2471], ["Ga", "1b", 0.5, 0, 0], ["Ga", "1d", 0.5, 0, 0.5], ["Ga", "1e", 0, 0.5, 0], ["Al", "1g", 0, 0.5, 0.5], ["Al", "2t", 0.5, 0.5, 0.2538]], "relaxed_in": "r²SCAN", "starting_structure": "a calculated one from the Alexandria database"}, "values": {"sites": {"Y": {"Vzz_1e21_V_per_m2": -0.64, "asymmetry": 0.73}, "Ga1": {"Vzz_1e21_V_per_m2": 7.48, "asymmetry": 0.42, "isotope": "69Ga", "quadrupole_coupling_size_MHz": 30.9, "highest_NQR_line_MHz": 15.9}, "Ga2": {"Vzz_1e21_V_per_m2": 6.53, "asymmetry": 0.02, "isotope": "69Ga", "quadrupole_coupling_size_MHz": 27.0, "highest_NQR_line_MHz": 13.5}, "Ga3": {"Vzz_1e21_V_per_m2": 7.28, "asymmetry": 0.19, "isotope": "69Ga", "quadrupole_coupling_size_MHz": 30.1, "highest_NQR_line_MHz": 15.1}, "Al1": {"Vzz_1e21_V_per_m2": 2.08, "asymmetry": 0.77, "Vzz_axis": "along a", "isotope": "27Al", "quadrupole_coupling_size_MHz": 7.38, "highest_NQR_line_MHz": 2.03}, "Al2": {"Vzz_1e21_V_per_m2": 2.24, "asymmetry": 0.3, "Vzz_axis": "along c", "isotope": "27Al", "quadrupole_coupling_size_MHz": 7.92, "highest_NQR_line_MHz": 2.34}}}, "ground_state": {"method": "r²SCAN", "program": "dft", "energy_above_hull_meV_per_atom": 72, "magnetic_order": "none"}, "notes_on_the_results": {"notes": ["By Löwdin's projections, Al1's p orbital along the axis of Vzz holds 0.59 electrons, and the two across it 0.73 each on average; Al2's p orbital along the axis of Vzz holds 0.57 electrons, and the two across it 0.71 each on average. These counts move charge from anions to cations, so they compare only between sites with like neighbours, and to about 0.03 electron. In our tests an imbalance of under 0.2 electron followed the gradient poorly.", "At Y, Ga1, Ga2 and Ga3, a coarser mesh of k-points may change the gradient by up to a quarter, or by 0.04 × 10²¹ V/m² where it is small."]}, "run_times": {"this_property": ["r²SCAN single point with electric field gradients, 2 runs (8 atoms): 8 s (1,210 k-points) and 13 s (2,548 k-points) on 16 vCPUs (AMD EPYC).", "r²SCAN single point (8 atoms, 600 k-points): 22 s on 4 vCPUs (AMD EPYC).", "Together these used 7.1 vCPU-minutes."]}}